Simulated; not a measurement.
{"formula": "MnHfSb2O8", "space_group": "Cmmm", "property": "surface energy and band edges", "of": {"face": "(0 1 0)", "termination": "2 O, with MnHfSb2O4 at 1.29 Å beneath it as cut"}, "method": {"name": "r²SCAN+U (U = 1.7 eV on Mn) on a slab, with HSE06 for the band edges that are marked so", "program": "dft", "known_error": "Magnets with a gap are untested, and on ten faces of other crystals ionisation energies were on average 0.8 eV too low in r²SCAN and 0.4 eV off in HSE06, and up to 1.7 and 1.1 too low. No slab in those tests had a U."}, "notes": ["The slab was started in the crystal's magnetic order, and no other was tried at the face.", "The band edges are the crystal's own, and leave out the face's states in the gap.", "The moments are sizes, for each element's outermost atoms, however deep those lie. Each is within a sphere whose radius is about 0.4 of its atom's shortest bond, so a change in that bond at the face changes the value by that alone.", "The cut breaks 4.8 Hf–O (2.14 Å) and 4.8 Mn–O (2.17 Å) bonds per nm², for the two new faces together.", "With a U, the d or f electrons at a face may have several states, and no other was sought.", "The slab is bare and stoichiometric. A learned potential (PET-OMat) chose its cut and starting positions, from which r²SCAN+U relaxed it, with its middle held. A reconstruction may have been missed.", "The values leave out spin–orbit coupling.", "The remaining notes are on the crystal's structure and ground state.", "In our tests on oxides of divalent Mn or Ni, the gap in r²SCAN with a U was mostly too narrow, by up to 1.8 eV.", "r²SCAN+U can choose the wrong magnetic order, or give one to a crystal that really has none."], "structure": {"cell": {"a": 6.668, "b": 6.902, "c": 6.286}, "sites": [["Mn", "2a", 0, 0, 0], ["Hf", "2d", 0, 0, 0.5], ["Sb", "4l", 0, 0.5, 0.2463], ["O", "4i", 0, 0.3145, 0], ["O", "4j", 0, 0.3108, 0.5], ["O", "8o", 0.2084, 0, 0.261]], "relaxed_in": "r²SCAN+U (U = 1.7 eV on Mn)", "starting_structure": "a calculated one from the Alexandria database", "slab": {"atoms": 120, "thickness_A": 17.3, "surface_cell": {"a": 9.16, "b": 9.16, "gamma": 86.6}}}, "values": {"surface_energy_J_per_m2": 0.75, "ionisation_energy_eV": 6.44, "electron_affinity_eV": 5.56, "ionisation_energy_hse06_eV": 7.09, "electron_affinity_hse06_eV": 5.35, "gap_at_face_eV": 0.76, "filled_surface_states_above_valence_top_eV": 0.12, "tensile_surface_stress_averaged_over_directions_N_per_m": 1.8, "outer_atoms_move_out_from_slab_middle_A": {"O": 0.07}, "moment_within_spheres_of_topmost_atoms_μB": {"Mn": 4.19}, "their_moment_within_spheres_in_the_crystal_μB": {"Mn": 4.22}}, "ground_state": {"method": "r²SCAN+U", "program": "dft", "energy_above_hull_meV_per_atom": 29, "magnetic_order": "antiferromagnetic"}, "run_times": {"this_property": ["The learned potential PET-OMat, first guess at the structure, which DFT may not use (24 atoms): 8 s on 4 vCPUs (AMD EPYC).", "The learned potential PET-OMat, screening and relaxations of candidate slabs, 5 runs: from 8 s (at most 96 atoms) to 6.5 min (at most 96 atoms, 8 faces) on 16 vCPUs (AMD EPYC), summing to 20 min.", "r²SCAN+U relaxation in a fixed cell, 8 runs (spin-polarised, cell with vacuum): from 73 s (72 atoms, 9 k-points, 5 steps) to 11 min (192 atoms, 6 k-points, 8 steps) on 16 vCPUs (AMD EPYC), summing to 38 min.", "r²SCAN+U single point, 16 runs (spin-polarised): from 17 s (24 atoms, 99 k-points) to 11 min (192 atoms, 9 k-points, cell with vacuum) on 16 vCPUs (AMD EPYC), summing to 50 min.", "r²SCAN+U single point with band energies, 5 runs (spin-polarised): from 15 s (24 atoms, 81 k-points, bands at 1 k-point) to 19 min (192 atoms, 9 k-points, bands at 12 k-points, cell with vacuum) on 16 vCPUs (AMD EPYC), summing to 42 min.", "r²SCAN+U single point with band energies (24 atoms, 30 k-points, bands at 1 k-point, spin-polarised): 28 s on 4 vCPUs (AMD EPYC).", "HSE06 single point with band energies (24 atoms, 30 k-points, bands at 3 k-points, spin-polarised): 52 s on 16 vCPUs (AMD EPYC).", "HSE06 single point, 4 runs (4 k-points, spin-polarised, cell with vacuum): from 5.2 min (72 atoms) to 20 min (120 atoms) on 16 vCPUs (AMD EPYC), summing to 53 min.", "Together these used 55 vCPU-hours.", "These runs were for 4 cuts of its faces together."]}}